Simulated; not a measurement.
{"formula": "K2NaPuCl6", "space_group": "P2_1/c", "property": "magnetic ground state among collinear orders", "method": {"name": "r²SCAN+rVV10", "program": "dft", "known_error": "On compounds of Ce, Yb and the actinides in our tests, it told rightly whether a magnet has a net moment or is an antiferromagnet in 29 of 41, and gave moments to 30 of 43 that have no magnetic order."}, "notes": ["The moments are spins alone, and a site's is that within a sphere whose radius is about 0.4 of its atom's shortest bond.", "The values with spin–orbit coupling rest on a further run, with no atom moved and the spins started along c. All the others leave it out. A small change in an actinide's spin doesn't show that the coupling matters little.", "A partly filled 5f shell has several states in r²SCAN, and a calculation can end in one that is up to 0.1 eV per atom above the lowest, with another gap and another ranking of the magnetic orders.", "The moments on plutonium are the spins alone, without the orbital moment, which opposes the spin and is usually as large or larger. The real moments on plutonium, and their order, may be quite different, or they may vanish. With five 5f electrons plutonium's real moment is about 1 μB at most, and with six it is zero, so a larger spin here doesn't mean a larger real moment.", "r²SCAN puts the filled 5f levels of plutonium too high and the empty ones too low, so the real gap may be much wider than r²SCAN's, as it was by 1.5 to 2 eV in our tests of three dioxides.", "With spin–orbit coupling a gap in r²SCAN+rVV10 is usually too narrow, so it needn't be nearer the real one than the gap without."], "caution": "Some of these results are doubtful; see the notes after them.", "values": {"magnetic_order": "antiferromagnetic", "kind_of_order_is_decided_in_this_method": true, "net_moment_μB_per_formula_unit": 0.0, "site_moments_μB": {"Pu": [4.7, -4.7]}, "with_spin_orbit": {"sizes_of_spin_moments_μB": {"Pu": 4.53}}, "without_it_on_the_same_k_points": {"sizes_of_spin_moments_μB": {"Pu": 4.69}}, "list_of_orders": [{"order": "the ground state's order (spins opposed in all of the Pu–Pu pairs at 7.11 Å and half at 7.33 Å)", "energy_meV_per_magnetic_atom": -2.9}, {"order": "spins opposed in none of the Pu–Pu pairs at 7.11 Å and half at 7.33 Å", "energy_meV_per_magnetic_atom": -0.1}, {"order": "parallel spins", "energy_meV_per_magnetic_atom": 0}, {"order": "spins opposed in all of the Pu–Pu pairs at 7.11 Å and none at 7.33 Å", "energy_meV_per_magnetic_atom": 1.7}]}, "structure": {"cell": {"a": 7.123, "b": 7.672, "c": 12.432, "beta": 123.73}, "sites": [["K", "4e", 0.2183, 0.0812, 0.748], ["Na", "2a", 0, 0, 0], ["Pu", "2d", 0.5, 0, 0.5], ["Cl", "4e", 0.1362, 0.1902, 0.4457], ["Cl", "4e", 0.2588, 0.6979, 0.4436], ["Cl", "4e", 0.3633, 0.0342, 0.2503]], "relaxed_in": "r²SCAN+rVV10", "starting_structure": "a calculated one from the Alexandria database"}, "ground_state": {"method": "r²SCAN+rVV10", "program": "dft", "energy_above_hull_meV_per_atom": 35}, "notes_on_the_results": {"notes": ["By their coarse meshes of k-points, the list's energies can be several meV off.", "Spins are opposed in all of the Pu–Pu pairs at 7.12 Å and in half at 7.30 Å. The spins form alternating (1 1 −1) layers, 5.2 Å apart. With its spins parallel, the net moment is 5.00 μB per formula unit, which counts the spin outside the spheres too.", "This is the lowest state found from six collinear starts. The list's distances and energies, per Pu, are from rougher runs with fewer k-points, on the structure relaxed from parallel spins. With the two compared states relaxed and with the full k-points, this state lies 4.9 meV per Pu below parallel spins. The list leaves out further states, from +7.1 up.", "The ground state's band edges weren't searched for again with spin–orbit coupling, so its gap with that may be too wide."]}}